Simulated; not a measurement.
{"material": "amorphous Be₀.₆Hf₀.₄O₁.₄ on 4H-SiC", "family": "amorphous insulators on GaN and silicon carbide", "design": {"channel": "4H-SiC", "host": "Be", "guest": "Hf", "share": 0.4, "nitrogen": 0}, "what": "one periodic stack of amorphous Be₀.₆Hf₀.₄O₁.₄ and 4H-SiC(0001), with two interfaces", "formula": "Be27Hf18C120H24O75Si120", "method": "Quenched from the melt with the learned potential PET-MAD, and partly relaxed in r²SCAN with the channel's inner planes held. The barriers use this stack's line-up, HSE06 edges for the channel, and dielectric-dependent PBE0 edges for the vibrating glass. The channel is two mirrored halves, whose backs are capped with hydrogen and face each other across a gap.", "check_against_measurements": {"summary": "Barriers for holes were compared with 18 photoemission values from three groups, mostly of simple oxides on GaN. A change of insulator within one group's values was 0.63 eV off, against 1.03 eV for predicting no change, but among the metal oxides alone it was hardly better than predicting no change. Barriers for electrons failed the same check (1.6 eV off, no better than no change), and oxynitrides, the interface's own dipole and the other properties are unchecked.", "properties": {"barrier for holes": {"bar": "missed, with an error in a change of 0.63 eV, where 0.5 was allowed and predicting no change gives 1.03", "least_change_taken_as_resolved": "0.65 eV"}}, "failed": {"barrier for electrons": "an error in a change of 1.63 eV, against a bar of 0.50 and 1.60 for predicting no change"}}, "known_limit": "Against 12 measured cases on GaN and SiC, ten of this method's conduction edges were within about 0.8 eV, as often high as low. MgO's was about 3 eV too low, and that of an oxide of Al and Ti 1.5 eV too high. So a change in the barrier for electrons between insulators was no better than predicting none.", "caveats": ["By our own rule, a cell is partly crystallised if its cations' strongest Bragg peak is over half a perfect crystal's. Glassy ones have 0.15 to 0.4 of it, and some lie between.", "The hybrid's gaps of these glasses can miss those of real films by about 2 eV either way. Silica's is 9.9 eV against a measured 8.9 (Afanas'ev and Stesmans, 2000), and MgO's barriers on GaN are 2.3 eV for holes and 0.1 for electrons, against a measured 1.2 and 2.8 (Supardan and colleagues, 2019)."], "quench_ps": 14.4, "partly_crystallised": false, "strongest_bragg_peak_of_the_cations": 0.22, "barriers_ev": {"electrons": 1.696, "holes": 2.121}, "r2scan_gap_at_one_k_point_ev": 2.924, "largest_force_left_ev_angstrom": 0.055, "structure_from_learned_potential": {"lattice_angstrom": [[9.228, 5.328, 0.0], [-9.228, 5.328, 0.0], [0.0, 0.0, 42.541]], "sites_fractional": [["Si", 0.9956, 0.4961, 0.6431], ["Si", 0.1672, 0.8333, 0.6444], ["Si", 0.0, 0.9989, 0.6433], ["Si", 0.1656, 0.3327, 0.6438], ["Si", 0.3299, 0.6617, 0.6418], ["Si", 0.3398, 0.1723, 0.646], ["Si", 0.4986, 0.5061, 0.6458], ["Si", 0.6717, 0.8416, 0.6441], ["Si", 0.5004, 0.9948, 0.6466], ["Si", 0.6668, 0.343, 0.6452], ["Si", 0.8389, 0.6704, 0.6461], ["Si", 0.8386, 0.1684, 0.6438], ["C", 0.1643, 0.6658, 0.6291], ["C", 0.3368, 0.0019, 0.6313], ["C", 0.1694, 0.1665, 0.6306], ["C", 0.3315, 0.4975, 0.6284], ["C", 0.5002, 0.832, 0.6294], ["C", 0.5007, 0.3386, 0.6299], ["C", 0.6709, 0.6714, 0.6316], ["C", 0.8364, 0.0031, 0.6279], ["C", 0.6669, 0.1686, 0.6327], ["C", 0.8335, 0.5036, 0.6291], ["C", 0.0021, 0.8341, 0.6296], ["C", 0.0013, 0.3337, 0.6283], ["Si", 0.1658, 0.6664, 0.5848], ["Si", 0.3343, 0.0006, 0.5859], ["Si", 0.1674, 0.1668, 0.5854], ["Si", 0.3329, 0.4991, 0.5846], ["Si", 0.5003, 0.8335, 0.585], ["Si", 0.5, 0.3344, 0.5855], ["Si", 0.6676, 0.6673, 0.586], ["Si", 0.8338, 0.0005, 0.5844], ["Si", 0.6662, 0.1669, 0.5862], ["Si", 0.833, 0.5008, 0.585], ["Si", 0.0, 0.833, 0.5851], ["Si", 0.0003, 0.3333, 0.5845], ["C", 0.1667, 0.5, 0.5703], ["C", 0.3333, 0.8333, 0.5703], ["C", 0.1667, 1.0, 0.5703], ["C", 0.3333, 0.3333, 0.5703], ["C", 0.5, 0.6667, 0.5703], ["C", 0.5, 0.1667, 0.5703], ["C", 0.6667, 0.5, 0.5703], ["C", 0.8333, 0.8333, 0.5703], ["C", 0.6667, 1.0, 0.5703], ["C", 0.8333, 0.3333, 0.5703], ["C", 0.0, 0.6667, 0.5703], ["C", 0.0, 0.1667, 0.5703], ["Si", 0.1667, 0.5, 0.5258], ["Si", 0.3333, 0.8333, 0.5258], ["Si", 0.1667, 1.0, 0.5258], ["Si", 0.3333, 0.3333, 0.5258], ["Si", 0.5, 0.6667, 0.5258], ["Si", 0.5, 0.1667, 0.5258], ["Si", 0.6667, 0.5, 0.5258], ["Si", 0.8333, 0.8333, 0.5258], ["Si", 0.6667, 1.0, 0.5258], ["Si", 0.8333, 0.3333, 0.5258], ["Si", 0.0, 0.6667, 0.5258], ["Si", 0.0, 0.1667, 0.5258], ["C", 0.1667, 0.6667, 0.511], ["C", 0.3333, 0.0, 0.511], ["C", 0.1667, 0.1667, 0.511], ["C", 0.3333, 0.5, 0.511], ["C", 0.5, 0.8333, 0.511], ["C", 0.5, 0.3333, 0.511], ["C", 0.6667, 0.6667, 0.511], ["C", 0.8333, 0.0, 0.511], ["C", 0.6667, 0.1667, 0.511], ["C", 0.8333, 0.5, 0.511], ["C", 0.0, 0.8333, 0.511], ["C", 0.0, 0.3333, 0.511], ["Si", 0.1667, 0.6667, 0.4666], ["Si", 0.3333, 0.0, 0.4666], ["Si", 0.1667, 0.1667, 0.4666], ["Si", 0.3333, 0.5, 0.4666], ["Si", 0.5, 0.8333, 0.4666], ["Si", 0.5, 0.3333, 0.4666], ["Si", 0.6667, 0.6667, 0.4666], ["Si", 0.8333, 0.0, 0.4666], ["Si", 0.6667, 0.1667, 0.4666], ["Si", 0.8333, 0.5, 0.4666], ["Si", 0.0, 0.8333, 0.4666], ["Si", 0.0, 0.3333, 0.4666], ["C", 1.0, 0.5, 0.452], ["C", 0.1667, 0.8333, 0.452], ["C", 0.0, 0.0, 0.452], ["C", 0.1667, 0.3333, 0.452], ["C", 0.3333, 0.6667, 0.452], ["C", 0.3333, 0.1667, 0.452], ["C", 0.5, 0.5, 0.452], ["C", 0.6667, 0.8333, 0.452], ["C", 0.5, 1.0, 0.452], ["C", 0.6667, 0.3333, 0.452], ["C", 0.8333, 0.6667, 0.452], ["C", 0.8333, 0.1667, 0.452], ["Si", 1.0, 0.5, 0.4074], ["Si", 0.1667, 0.8333, 0.4074], ["Si", 0.0, 0.0, 0.4074], ["Si", 0.1667, 0.3333, 0.4074], ["Si", 0.3333, 0.6667, 0.4074], ["Si", 0.3333, 0.1667, 0.4074], ["Si", 0.5, 0.5, 0.4074], ["Si", 0.6667, 0.8333, 0.4074], ["Si", 0.5, 1.0, 0.4074], ["Si", 0.6667, 0.3333, 0.4074], ["Si", 0.8333, 0.6667, 0.4074], ["Si", 0.8333, 0.1667, 0.4074], ["C", 0.1667, 0.6667, 0.3926], ["C", 0.3333, 0.0, 0.3926], ["C", 0.1667, 0.1667, 0.3926], ["C", 0.3333, 0.5, 0.3926], ["C", 0.5, 0.8333, 0.3926], ["C", 0.5, 0.3333, 0.3926], ["C", 0.6667, 0.6667, 0.3926], ["C", 0.8333, 0.0, 0.3926], ["C", 0.6667, 0.1667, 0.3926], ["C", 0.8333, 0.5, 0.3926], ["C", 0.0, 0.8333, 0.3926], ["C", 0.0, 0.3333, 0.3926], ["H", 0.1667, 0.6667, 0.3675], ["H", 0.3333, 0.0, 0.3675], ["H", 0.1667, 0.1667, 0.3675], ["H", 0.3333, 0.5, 0.3675], ["H", 0.5, 0.8333, 0.3675], ["H", 0.5, 0.3333, 0.3675], ["H", 0.6667, 0.6667, 0.3675], ["H", 0.8333, 0.0, 0.3675], ["H", 0.6667, 0.1667, 0.3675], ["H", 0.8333, 0.5, 0.3675], ["H", 0.0, 0.8333, 0.3675], ["H", 0.0, 0.3333, 0.3675], ["Si", 0.0031, 0.5059, 0.9988], ["Si", 0.1734, 0.8359, 0.0012], ["Si", 0.9988, 0.9974, 0.9992], ["Si", 0.1694, 0.3351, 0.9986], ["Si", 0.3334, 0.6663, 0.9995], ["Si", 0.3287, 0.1621, 0.9983], ["Si", 0.4998, 0.5023, 0.002], ["Si", 0.6658, 0.8345, 0.0022], ["Si", 0.5007, 0.0072, 0.9995], ["Si", 0.6704, 0.3413, 0.9998], ["Si", 0.8323, 0.6691, 0.0017], ["Si", 0.8326, 0.1662, 0.9986], ["C", 0.1685, 0.6678, 0.0151], ["C", 0.3352, 0.0033, 0.0155], ["C", 0.1649, 0.1658, 0.0136], ["C", 0.332, 0.5007, 0.0153], ["C", 0.4982, 0.8369, 0.0141], ["C", 0.498, 0.3314, 0.0135], ["C", 0.6667, 0.6682, 0.0164], ["C", 0.8358, 0.0024, 0.0147], ["C", 0.6692, 0.1715, 0.0138], ["C", 0.8358, 0.5036, 0.0149], ["C", 0.003, 0.8348, 0.0143], ["C", 0.0002, 0.335, 0.0124], ["Si", 0.167, 0.6666, 0.0593], ["Si", 0.3339, 0.0008, 0.0594], ["Si", 0.1663, 0.1664, 0.0586], ["Si", 0.3326, 0.5001, 0.0593], ["Si", 0.499, 0.8339, 0.0589], ["Si", 0.4992, 0.3321, 0.0587], ["Si", 0.6666, 0.6669, 0.06], ["Si", 0.8345, 0.0011, 0.0592], ["Si", 0.6672, 0.1675, 0.0588], ["Si", 0.8339, 0.5004, 0.0593], ["Si", 0.0007, 0.8339, 0.0592], ["Si", 0.0, 0.3336, 0.0582], ["C", 0.1667, 0.5, 0.0739], ["C", 0.3333, 0.8333, 0.0739], ["C", 0.1667, 1.0, 0.0739], ["C", 0.3333, 0.3333, 0.0739], ["C", 0.5, 0.6667, 0.0739], ["C", 0.5, 0.1667, 0.0739], ["C", 0.6667, 0.5, 0.0739], ["C", 0.8333, 0.8333, 0.0739], ["C", 0.6667, 1.0, 0.0739], ["C", 0.8333, 0.3333, 0.0739], ["C", 0.0, 0.6667, 0.0739], ["C", 0.0, 0.1667, 0.0739], ["Si", 0.1667, 0.5, 0.1184], ["Si", 0.3333, 0.8333, 0.1184], ["Si", 0.1667, 1.0, 0.1184], ["Si", 0.3333, 0.3333, 0.1184], ["Si", 0.5, 0.6667, 0.1184], ["Si", 0.5, 0.1667, 0.1184], ["Si", 0.6667, 0.5, 0.1184], ["Si", 0.8333, 0.8333, 0.1184], ["Si", 0.6667, 1.0, 0.1184], ["Si", 0.8333, 0.3333, 0.1184], ["Si", 0.0, 0.6667, 0.1184], ["Si", 0.0, 0.1667, 0.1184], ["C", 0.1667, 0.6667, 0.1332], ["C", 0.3333, 0.0, 0.1332], ["C", 0.1667, 0.1667, 0.1332], ["C", 0.3333, 0.5, 0.1332], ["C", 0.5, 0.8333, 0.1332], ["C", 0.5, 0.3333, 0.1332], ["C", 0.6667, 0.6667, 0.1332], ["C", 0.8333, 0.0, 0.1332], ["C", 0.6667, 0.1667, 0.1332], ["C", 0.8333, 0.5, 0.1332], ["C", 0.0, 0.8333, 0.1332], ["C", 0.0, 0.3333, 0.1332], ["Si", 0.1667, 0.6667, 0.1776], ["Si", 0.3333, 0.0, 0.1776], ["Si", 0.1667, 0.1667, 0.1776], ["Si", 0.3333, 0.5, 0.1776], ["Si", 0.5, 0.8333, 0.1776], ["Si", 0.5, 0.3333, 0.1776], ["Si", 0.6667, 0.6667, 0.1776], ["Si", 0.8333, 0.0, 0.1776], ["Si", 0.6667, 0.1667, 0.1776], ["Si", 0.8333, 0.5, 0.1776], ["Si", 0.0, 0.8333, 0.1776], ["Si", 0.0, 0.3333, 0.1776], ["C", 1.0, 0.5, 0.1922], ["C", 0.1667, 0.8333, 0.1922], ["C", 0.0, 0.0, 0.1922], ["C", 0.1667, 0.3333, 0.1922], ["C", 0.3333, 0.6667, 0.1922], ["C", 0.3333, 0.1667, 0.1922], ["C", 0.5, 0.5, 0.1922], ["C", 0.6667, 0.8333, 0.1922], ["C", 0.5, 1.0, 0.1922], ["C", 0.6667, 0.3333, 0.1922], ["C", 0.8333, 0.6667, 0.1922], ["C", 0.8333, 0.1667, 0.1922], ["Si", 1.0, 0.5, 0.2367], ["Si", 0.1667, 0.8333, 0.2367], ["Si", 0.0, 0.0, 0.2367], ["Si", 0.1667, 0.3333, 0.2367], ["Si", 0.3333, 0.6667, 0.2367], ["Si", 0.3333, 0.1667, 0.2367], ["Si", 0.5, 0.5, 0.2367], ["Si", 0.6667, 0.8333, 0.2367], ["Si", 0.5, 1.0, 0.2367], ["Si", 0.6667, 0.3333, 0.2367], ["Si", 0.8333, 0.6667, 0.2367], ["Si", 0.8333, 0.1667, 0.2367], ["C", 0.1667, 0.6667, 0.2516], ["C", 0.3333, 0.0, 0.2516], ["C", 0.1667, 0.1667, 0.2516], ["C", 0.3333, 0.5, 0.2516], ["C", 0.5, 0.8333, 0.2516], ["C", 0.5, 0.3333, 0.2516], ["C", 0.6667, 0.6667, 0.2516], ["C", 0.8333, 0.0, 0.2516], ["C", 0.6667, 0.1667, 0.2516], ["C", 0.8333, 0.5, 0.2516], ["C", 0.0, 0.8333, 0.2516], ["C", 0.0, 0.3333, 0.2516], ["H", 0.1667, 0.6667, 0.2767], ["H", 0.3333, 0.0, 0.2767], ["H", 0.1667, 0.1667, 0.2767], ["H", 0.3333, 0.5, 0.2767], ["H", 0.5, 0.8333, 0.2767], ["H", 0.5, 0.3333, 0.2767], ["H", 0.6667, 0.6667, 0.2767], ["H", 0.8333, 0.0, 0.2767], ["H", 0.6667, 0.1667, 0.2767], ["H", 0.8333, 0.5, 0.2767], ["H", 0.0, 0.8333, 0.2767], ["H", 0.0, 0.3333, 0.2767], ["O", 0.5182, 0.2122, 0.9075], ["O", 0.6517, 0.8586, 0.7852], ["O", 0.3646, 0.1688, 0.788], ["Hf", 0.2226, 0.9649, 0.7728], ["Be", 0.2795, 0.1345, 0.822], ["Hf", 0.46, 0.8402, 0.8855], ["O", 0.0609, 0.5965, 0.8834], ["O", 0.9863, 0.3357, 0.7321], ["Be", 0.4359, 0.3236, 0.7724], ["O", 0.9659, 0.4642, 0.681], ["O", 0.9182, 0.1655, 0.8461], ["O", 0.2974, 0.2727, 0.8392], ["Be", 0.8786, 0.4643, 0.8063], ["Be", 0.0167, 0.3373, 0.8366], ["O", 0.8211, 0.6164, 0.8715], ["O", 0.3249, 0.6553, 0.9606], ["O", 0.445, 0.3287, 0.7357], ["Be", 0.9448, 0.0698, 0.8685], ["Hf", 0.7424, 0.0084, 0.8224], ["O", 0.3042, 0.1297, 0.9594], ["O", 0.6214, 0.3568, 0.847], ["O", 0.2409, 0.1005, 0.8958], ["O", 0.3648, 0.0791, 0.8491], ["O", 0.5016, 0.5114, 0.9643], ["Be", 0.8534, 0.0171, 0.6957], ["O", 0.0024, 0.757, 0.7614], ["O", 0.9743, 0.1059, 0.9044], ["Be", 0.5327, 0.2938, 0.7094], ["Be", 0.0284, 0.1995, 0.7827], ["Be", 0.0025, 0.6029, 0.7523], ["O", 0.4813, 0.5205, 0.6832], ["O", 0.9797, 0.986, 0.6818], ["O", 0.86, 0.1165, 0.7816], ["Hf", 0.4171, 0.5511, 0.9278], ["O", 0.182, 0.3313, 0.9603], ["O", 0.8136, 0.1482, 0.9594], ["Be", 0.9931, 0.3306, 0.6956], ["Be", 0.5982, 0.9082, 0.7072], ["Be", 0.0278, 0.9122, 0.8398], ["O", 0.5958, 0.5222, 0.9068], ["O", 0.6886, 0.3634, 0.9607], ["O", 0.6014, 0.2221, 0.7298], ["Be", 0.4393, 0.0257, 0.8251], ["Hf", 0.1666, 0.1748, 0.9281], ["Be", 0.9989, 0.7139, 0.8806], ["O", 0.6608, 0.0306, 0.736], ["O", 0.8886, 0.3935, 0.8409], ["O", 0.3591, 0.1941, 0.6844], ["O", 0.1436, 0.2442, 0.7569], ["Hf", 0.1576, 0.4637, 0.7615], ["O", 0.3689, 0.9555, 0.7408], ["O", 0.0956, 0.8563, 0.8636], ["O", 0.4924, 0.7527, 0.7244], ["Hf", 0.9394, 0.8421, 0.7229], ["Hf", 0.4389, 0.292, 0.8756], ["O", 0.458, 0.4685, 0.7877], ["O", 0.6186, 0.854, 0.8543], ["Be", 0.7578, 0.9888, 0.7572], ["O", 0.8662, 0.169, 0.6823], ["O", 0.3165, 0.3608, 0.9058], ["O", 0.6087, 0.09, 0.8296], ["O", 0.3379, 0.897, 0.8025], ["Hf", 0.1605, 0.6796, 0.9304], ["Hf", 0.7792, 0.9664, 0.9299], ["O", 0.653, 0.0265, 0.9057], ["Be", 0.3369, 0.9909, 0.9443], ["Hf", 0.5395, 0.664, 0.7636], ["Hf", 0.2988, 0.791, 0.7105], ["Be", 0.835, 0.5037, 0.6973], ["O", 0.1649, 0.4491, 0.8547], ["O", 0.1015, 0.3409, 0.8033], ["O", 0.9972, 0.5022, 0.7809], ["O", 0.3229, 0.4916, 0.7319], ["O", 0.3193, 0.6487, 0.6802], ["Hf", 0.691, 0.7201, 0.874], ["Hf", 0.6649, 0.1981, 0.9292], ["O", 0.0157, 0.5296, 0.9605], ["Hf", 0.7734, 0.5361, 0.9245], ["O", 0.1207, 0.9986, 0.8111], ["O", 0.565, 0.7514, 0.9085], ["O", 0.1397, 0.014, 0.734], ["Be", 0.6878, 0.2691, 0.829], ["O", 0.99, 0.9811, 0.9589], ["O", 0.7331, 0.3143, 0.7934], ["O", 0.8513, 0.9615, 0.7314], ["O", 0.5074, 0.5573, 0.8534], ["O", 0.6679, 0.8402, 0.9646], ["O", 0.8287, 0.6757, 0.9631], ["O", 0.882, 0.9139, 0.8501], ["O", 0.6712, 0.3803, 0.6831], ["Be", 0.4077, 0.5929, 0.7025], ["O", 0.7377, 0.6878, 0.7546], ["O", 0.4936, 0.9623, 0.6854], ["O", 0.8601, 0.6697, 0.6854], ["O", 0.1683, 0.8256, 0.683], ["O", 0.2961, 0.6343, 0.903], ["Be", 0.8372, 0.6628, 0.7778], ["O", 0.8246, 0.8162, 0.913], ["Hf", 0.7922, 0.296, 0.7511], ["Be", 0.2009, 0.5955, 0.8691], ["Be", 0.3291, 0.754, 0.8124], ["Hf", 0.25, 0.2609, 0.7182], ["O", 0.203, 0.8466, 0.9627], ["Be", 0.2464, 0.9763, 0.8769], ["Hf", 0.3292, 0.4659, 0.827], ["O", 0.9907, 0.7221, 0.9198], ["O", 0.8512, 0.4968, 0.7337], ["O", 0.8169, 0.3835, 0.9056], ["O", 0.3186, 0.8988, 0.9087], ["O", 0.3247, 0.7361, 0.8491], ["O", 0.4954, 0.0337, 0.9608], ["Be", 0.9168, 0.4493, 0.8756], ["Be", 0.7461, 0.5155, 0.841], ["O", 0.1587, 0.6417, 0.7382], ["Be", 0.9306, 0.8139, 0.9394], ["Be", 0.5317, 0.0603, 0.7331], ["O", 0.6948, 0.8843, 0.6819], ["O", 0.1484, 0.326, 0.6828], ["O", 0.3367, 0.6286, 0.7927], ["O", 0.8223, 0.5846, 0.8093]]}, "structure_after_r2scan": {"lattice_angstrom": [[9.228, 5.328, 0.0], [-9.228, 5.328, 0.0], [0.0, 0.0, 42.541]], "sites_fractional": [["Si", 0.9943, 0.4937, 0.6429], ["Si", 0.1657, 0.8309, 0.6443], ["Si", 0.9975, 0.9955, 0.6433], ["Si", 0.1634, 0.3317, 0.643], ["Si", 0.3293, 0.6613, 0.6418], ["Si", 0.3315, 0.1678, 0.6453], ["Si", 0.4946, 0.5011, 0.6458], ["Si", 0.67, 0.84, 0.6438], ["Si", 0.4987, 0.9935, 0.6466], ["Si", 0.6643, 0.3389, 0.6456], ["Si", 0.8373, 0.667, 0.646], ["Si", 0.8371, 0.1655, 0.6439], ["C", 0.163, 0.6635, 0.6292], ["C", 0.3346, 1.0, 0.6313], ["C", 0.1644, 0.1644, 0.6297], ["C", 0.3305, 0.4969, 0.6282], ["C", 0.4989, 0.8309, 0.6293], ["C", 0.4979, 0.335, 0.6304], ["C", 0.6679, 0.668, 0.6322], ["C", 0.8346, 0.0006, 0.6278], ["C", 0.6657, 0.1667, 0.6329], ["C", 0.8311, 0.5002, 0.6292], ["C", 0.0005, 0.8313, 0.6295], ["C", 0.9988, 0.3316, 0.628], ["Si", 0.1656, 0.6659, 0.5849], ["Si", 0.334, 0.0002, 0.5859], ["Si", 0.1662, 0.1662, 0.5852], ["Si", 0.3328, 0.499, 0.5845], ["Si", 0.5001, 0.8332, 0.585], ["Si", 0.4997, 0.3339, 0.5857], ["Si", 0.667, 0.6667, 0.5861], ["Si", 0.8338, 0.0003, 0.5844], ["Si", 0.6661, 0.1665, 0.5862], ["Si", 0.8327, 0.5003, 0.5851], ["Si", 0.9999, 0.8326, 0.5851], ["Si", 0.9998, 0.3328, 0.5844], ["C", 0.1667, 0.5, 0.5703], ["C", 0.3333, 0.8333, 0.5703], ["C", 0.1667, 1.0, 0.5703], ["C", 0.3333, 0.3333, 0.5703], ["C", 0.5, 0.6667, 0.5703], ["C", 0.5, 0.1667, 0.5703], ["C", 0.6667, 0.5, 0.5703], ["C", 0.8333, 0.8333, 0.5703], ["C", 0.6667, 1.0, 0.5703], ["C", 0.8333, 0.3333, 0.5703], ["C", 0.0, 0.6667, 0.5703], ["C", 0.0, 0.1667, 0.5703], ["Si", 0.1667, 0.5, 0.5258], ["Si", 0.3333, 0.8333, 0.5258], ["Si", 0.1667, 1.0, 0.5258], ["Si", 0.3333, 0.3333, 0.5258], ["Si", 0.5, 0.6667, 0.5258], ["Si", 0.5, 0.1667, 0.5258], ["Si", 0.6667, 0.5, 0.5258], ["Si", 0.8333, 0.8333, 0.5258], ["Si", 0.6667, 1.0, 0.5258], ["Si", 0.8333, 0.3333, 0.5258], ["Si", 0.0, 0.6667, 0.5258], ["Si", 0.0, 0.1667, 0.5258], ["C", 0.1667, 0.6667, 0.511], ["C", 0.3333, 0.0, 0.511], ["C", 0.1667, 0.1667, 0.511], ["C", 0.3333, 0.5, 0.511], ["C", 0.5, 0.8333, 0.511], ["C", 0.5, 0.3333, 0.511], ["C", 0.6667, 0.6667, 0.511], ["C", 0.8333, 0.0, 0.511], ["C", 0.6667, 0.1667, 0.511], ["C", 0.8333, 0.5, 0.511], ["C", 0.0, 0.8333, 0.511], ["C", 0.0, 0.3333, 0.511], ["Si", 0.1667, 0.6667, 0.4666], ["Si", 0.3333, 0.0, 0.4666], ["Si", 0.1667, 0.1667, 0.4666], ["Si", 0.3333, 0.5, 0.4666], ["Si", 0.5, 0.8333, 0.4666], ["Si", 0.5, 0.3333, 0.4666], ["Si", 0.6667, 0.6667, 0.4666], ["Si", 0.8333, 0.0, 0.4666], ["Si", 0.6667, 0.1667, 0.4666], ["Si", 0.8333, 0.5, 0.4666], ["Si", 0.0, 0.8333, 0.4666], ["Si", 0.0, 0.3333, 0.4666], ["C", 1.0, 0.5, 0.452], ["C", 0.1667, 0.8333, 0.452], ["C", 0.0, 0.0, 0.452], ["C", 0.1667, 0.3333, 0.452], ["C", 0.3333, 0.6667, 0.452], ["C", 0.3333, 0.1667, 0.452], ["C", 0.5, 0.5, 0.452], ["C", 0.6667, 0.8333, 0.452], ["C", 0.5, 1.0, 0.452], ["C", 0.6667, 0.3333, 0.452], ["C", 0.8333, 0.6667, 0.452], ["C", 0.8333, 0.1667, 0.452], ["Si", 1.0, 0.5, 0.4074], ["Si", 0.1667, 0.8333, 0.4074], ["Si", 0.0, 0.0, 0.4074], ["Si", 0.1667, 0.3333, 0.4074], ["Si", 0.3333, 0.6667, 0.4074], ["Si", 0.3333, 0.1667, 0.4074], ["Si", 0.5, 0.5, 0.4074], ["Si", 0.6667, 0.8333, 0.4074], ["Si", 0.5, 1.0, 0.4074], ["Si", 0.6667, 0.3333, 0.4074], ["Si", 0.8333, 0.6667, 0.4074], ["Si", 0.8333, 0.1667, 0.4074], ["C", 0.1667, 0.6667, 0.3926], ["C", 0.3333, 0.0, 0.3926], ["C", 0.1667, 0.1667, 0.3926], ["C", 0.3333, 0.5, 0.3926], ["C", 0.5, 0.8333, 0.3926], ["C", 0.5, 0.3333, 0.3926], ["C", 0.6667, 0.6667, 0.3926], ["C", 0.8333, 0.0, 0.3926], ["C", 0.6667, 0.1667, 0.3926], ["C", 0.8333, 0.5, 0.3926], ["C", 0.0, 0.8333, 0.3926], ["C", 0.0, 0.3333, 0.3926], ["H", 0.1667, 0.6667, 0.3675], ["H", 0.3333, 0.0, 0.3675], ["H", 0.1667, 0.1667, 0.3675], ["H", 0.3333, 0.5, 0.3675], ["H", 0.5, 0.8333, 0.3675], ["H", 0.5, 0.3333, 0.3675], ["H", 0.6667, 0.6667, 0.3675], ["H", 0.8333, 0.0, 0.3675], ["H", 0.6667, 0.1667, 0.3675], ["H", 0.8333, 0.5, 0.3675], ["H", 0.0, 0.8333, 0.3675], ["H", 0.0, 0.3333, 0.3675], ["Si", 0.0027, 0.5044, 0.9987], ["Si", 0.1732, 0.8343, 0.0012], ["Si", 0.9983, 0.9954, 0.9991], ["Si", 0.1696, 0.3335, 0.9984], ["Si", 0.3333, 0.6645, 0.9996], ["Si", 0.3287, 0.1606, 0.9983], ["Si", 0.5, 0.5008, 0.002], ["Si", 0.6654, 0.8325, 0.002], ["Si", 0.5004, 0.0054, 0.9995], ["Si", 0.6702, 0.3393, 0.9996], ["Si", 0.832, 0.6671, 0.0016], ["Si", 0.8322, 0.1642, 0.9985], ["C", 0.1683, 0.6663, 0.0151], ["C", 0.3349, 0.0017, 0.0156], ["C", 0.1647, 0.1643, 0.0135], ["C", 0.3322, 0.4991, 0.0153], ["C", 0.4984, 0.8354, 0.0141], ["C", 0.4983, 0.3301, 0.0135], ["C", 0.6669, 0.667, 0.0163], ["C", 0.8352, 0.0005, 0.0146], ["C", 0.6691, 0.17, 0.0137], ["C", 0.8354, 0.5019, 0.0148], ["C", 0.0027, 0.8331, 0.0142], ["C", 0.0003, 0.3336, 0.0122], ["Si", 0.167, 0.6663, 0.0592], ["Si", 0.3338, 0.0005, 0.0594], ["Si", 0.1661, 0.1661, 0.0585], ["Si", 0.3325, 0.4997, 0.0592], ["Si", 0.4989, 0.8336, 0.0589], ["Si", 0.4992, 0.3318, 0.0587], ["Si", 0.6666, 0.6666, 0.0599], ["Si", 0.8344, 0.0007, 0.0591], ["Si", 0.6672, 0.1673, 0.0587], ["Si", 0.8338, 0.5001, 0.0591], ["Si", 0.0007, 0.8336, 0.0591], ["Si", 0.0, 0.3333, 0.0581], ["C", 0.1667, 0.5, 0.0739], ["C", 0.3333, 0.8333, 0.0739], ["C", 0.1667, 1.0, 0.0739], ["C", 0.3333, 0.3333, 0.0739], ["C", 0.5, 0.6667, 0.0739], ["C", 0.5, 0.1667, 0.0739], ["C", 0.6667, 0.5, 0.0739], ["C", 0.8333, 0.8333, 0.0739], ["C", 0.6667, 1.0, 0.0739], ["C", 0.8333, 0.3333, 0.0739], ["C", 0.0, 0.6667, 0.0739], ["C", 0.0, 0.1667, 0.0739], ["Si", 0.1667, 0.5, 0.1184], ["Si", 0.3333, 0.8333, 0.1184], ["Si", 0.1667, 1.0, 0.1184], ["Si", 0.3333, 0.3333, 0.1184], ["Si", 0.5, 0.6667, 0.1184], ["Si", 0.5, 0.1667, 0.1184], ["Si", 0.6667, 0.5, 0.1184], ["Si", 0.8333, 0.8333, 0.1184], ["Si", 0.6667, 1.0, 0.1184], ["Si", 0.8333, 0.3333, 0.1184], ["Si", 0.0, 0.6667, 0.1184], ["Si", 0.0, 0.1667, 0.1184], ["C", 0.1667, 0.6667, 0.1332], ["C", 0.3333, 0.0, 0.1332], ["C", 0.1667, 0.1667, 0.1332], ["C", 0.3333, 0.5, 0.1332], ["C", 0.5, 0.8333, 0.1332], ["C", 0.5, 0.3333, 0.1332], ["C", 0.6667, 0.6667, 0.1332], ["C", 0.8333, 0.0, 0.1332], ["C", 0.6667, 0.1667, 0.1332], ["C", 0.8333, 0.5, 0.1332], ["C", 0.0, 0.8333, 0.1332], ["C", 0.0, 0.3333, 0.1332], ["Si", 0.1667, 0.6667, 0.1776], ["Si", 0.3333, 0.0, 0.1776], ["Si", 0.1667, 0.1667, 0.1776], ["Si", 0.3333, 0.5, 0.1776], ["Si", 0.5, 0.8333, 0.1776], ["Si", 0.5, 0.3333, 0.1776], ["Si", 0.6667, 0.6667, 0.1776], ["Si", 0.8333, 0.0, 0.1776], ["Si", 0.6667, 0.1667, 0.1776], ["Si", 0.8333, 0.5, 0.1776], ["Si", 0.0, 0.8333, 0.1776], ["Si", 0.0, 0.3333, 0.1776], ["C", 1.0, 0.5, 0.1922], ["C", 0.1667, 0.8333, 0.1922], ["C", 0.0, 0.0, 0.1922], ["C", 0.1667, 0.3333, 0.1922], ["C", 0.3333, 0.6667, 0.1922], ["C", 0.3333, 0.1667, 0.1922], ["C", 0.5, 0.5, 0.1922], ["C", 0.6667, 0.8333, 0.1922], ["C", 0.5, 1.0, 0.1922], ["C", 0.6667, 0.3333, 0.1922], ["C", 0.8333, 0.6667, 0.1922], ["C", 0.8333, 0.1667, 0.1922], ["Si", 1.0, 0.5, 0.2367], ["Si", 0.1667, 0.8333, 0.2367], ["Si", 0.0, 0.0, 0.2367], ["Si", 0.1667, 0.3333, 0.2367], ["Si", 0.3333, 0.6667, 0.2367], ["Si", 0.3333, 0.1667, 0.2367], ["Si", 0.5, 0.5, 0.2367], ["Si", 0.6667, 0.8333, 0.2367], ["Si", 0.5, 1.0, 0.2367], ["Si", 0.6667, 0.3333, 0.2367], ["Si", 0.8333, 0.6667, 0.2367], ["Si", 0.8333, 0.1667, 0.2367], ["C", 0.1667, 0.6667, 0.2516], ["C", 0.3333, 0.0, 0.2516], ["C", 0.1667, 0.1667, 0.2516], ["C", 0.3333, 0.5, 0.2516], ["C", 0.5, 0.8333, 0.2516], ["C", 0.5, 0.3333, 0.2516], ["C", 0.6667, 0.6667, 0.2516], ["C", 0.8333, 0.0, 0.2516], ["C", 0.6667, 0.1667, 0.2516], ["C", 0.8333, 0.5, 0.2516], ["C", 0.0, 0.8333, 0.2516], ["C", 0.0, 0.3333, 0.2516], ["H", 0.1667, 0.6667, 0.2767], ["H", 0.3333, 0.0, 0.2767], ["H", 0.1667, 0.1667, 0.2767], ["H", 0.3333, 0.5, 0.2767], ["H", 0.5, 0.8333, 0.2767], ["H", 0.5, 0.3333, 0.2767], ["H", 0.6667, 0.6667, 0.2767], ["H", 0.8333, 0.0, 0.2767], ["H", 0.6667, 0.1667, 0.2767], ["H", 0.8333, 0.5, 0.2767], ["H", 0.0, 0.8333, 0.2767], ["H", 0.0, 0.3333, 0.2767], ["O", 0.517, 0.2038, 0.9074], ["O", 0.6535, 0.8554, 0.7851], ["O", 0.3649, 0.1629, 0.7878], ["Hf", 0.218, 0.9566, 0.7727], ["Be", 0.2785, 0.1288, 0.8216], ["Hf", 0.4621, 0.8344, 0.8858], ["O", 0.0656, 0.5938, 0.8846], ["O", 0.993, 0.3334, 0.7315], ["Be", 0.4362, 0.3182, 0.7724], ["O", 0.9661, 0.4609, 0.6809], ["O", 0.9172, 0.1615, 0.8456], ["O", 0.2987, 0.2662, 0.8395], ["Be", 0.8788, 0.4515, 0.8076], ["Be", 0.021, 0.3348, 0.8365], ["O", 0.8219, 0.6077, 0.8716], ["O", 0.3249, 0.6523, 0.9607], ["O", 0.4638, 0.3399, 0.7359], ["Be", 0.9446, 0.0659, 0.868], ["Hf", 0.7417, 0.0048, 0.822], ["O", 0.3035, 0.1268, 0.9596], ["O", 0.618, 0.3446, 0.8468], ["O", 0.2381, 0.0927, 0.8961], ["O", 0.3591, 0.0692, 0.8488], ["O", 0.5027, 0.5084, 0.9644], ["Be", 0.8536, 0.0101, 0.6956], ["O", 0.9933, 0.7395, 0.7626], ["O", 0.9738, 0.1008, 0.904], ["Be", 0.571, 0.3186, 0.7148], ["Be", 0.0393, 0.1938, 0.7805], ["Be", 0.0001, 0.5941, 0.7527], ["O", 0.4674, 0.5054, 0.6838], ["O", 0.974, 0.9759, 0.6815], ["O", 0.8678, 0.1128, 0.7808], ["Hf", 0.4172, 0.5456, 0.9281], ["O", 0.1838, 0.3293, 0.96], ["O", 0.8136, 0.1442, 0.9595], ["Be", 0.9955, 0.3275, 0.695], ["Be", 0.5995, 0.9092, 0.707], ["Be", 0.026, 0.9064, 0.8392], ["O", 0.597, 0.5152, 0.907], ["O", 0.6887, 0.3583, 0.9605], ["O", 0.6108, 0.222, 0.7327], ["Be", 0.4239, 0.0046, 0.8254], ["Hf", 0.1656, 0.1704, 0.9281], ["Be", 0.9997, 0.7078, 0.8806], ["O", 0.6655, 0.0301, 0.7364], ["O", 0.9119, 0.4043, 0.8412], ["O", 0.3285, 0.1824, 0.6832], ["O", 0.1553, 0.2438, 0.7537], ["Hf", 0.1603, 0.4615, 0.7617], ["O", 0.3738, 0.955, 0.7417], ["O", 0.0937, 0.8486, 0.8628], ["O", 0.4977, 0.7554, 0.7243], ["Hf", 0.9333, 0.8286, 0.7231], ["Hf", 0.4383, 0.2861, 0.8762], ["O", 0.4541, 0.4612, 0.7876], ["O", 0.6219, 0.8503, 0.8544], ["Be", 0.7607, 0.9827, 0.7571], ["O", 0.8679, 0.1653, 0.6823], ["O", 0.3182, 0.3548, 0.9059], ["O", 0.5934, 0.0716, 0.8291], ["O", 0.3245, 0.8795, 0.8027], ["Hf", 0.1632, 0.6772, 0.9306], ["Hf", 0.7809, 0.9624, 0.9301], ["O", 0.6525, 0.0202, 0.9059], ["Be", 0.3377, 0.9879, 0.9445], ["Hf", 0.5373, 0.659, 0.7634], ["Hf", 0.2986, 0.7921, 0.7107], ["Be", 0.8421, 0.4988, 0.6973], ["O", 0.1695, 0.4427, 0.8552], ["O", 0.1076, 0.3333, 0.8024], ["O", 0.9921, 0.4865, 0.7804], ["O", 0.333, 0.5025, 0.7324], ["O", 0.3225, 0.6518, 0.6803], ["Hf", 0.6928, 0.7144, 0.8738], ["Hf", 0.6661, 0.1934, 0.929], ["O", 0.0143, 0.5277, 0.9604], ["Hf", 0.7763, 0.5318, 0.9246], ["O", 0.1187, 0.9963, 0.8109], ["O", 0.5653, 0.7434, 0.9082], ["O", 0.1291, 0.9842, 0.7345], ["Be", 0.6528, 0.2431, 0.8261], ["O", 0.9885, 0.9781, 0.9588], ["O", 0.7353, 0.2981, 0.7951], ["O", 0.8474, 0.9509, 0.7312], ["O", 0.5126, 0.5497, 0.8531], ["O", 0.6673, 0.8359, 0.9643], ["O", 0.8291, 0.6723, 0.963], ["O", 0.8827, 0.9093, 0.8499], ["O", 0.6732, 0.3765, 0.6838], ["Be", 0.4131, 0.6019, 0.7024], ["O", 0.731, 0.6748, 0.7552], ["O", 0.4929, 0.9614, 0.6855], ["O", 0.8595, 0.6622, 0.6852], ["O", 0.168, 0.8207, 0.6828], ["O", 0.2973, 0.6277, 0.9032], ["Be", 0.8319, 0.6478, 0.7781], ["O", 0.8243, 0.8102, 0.913], ["Hf", 0.8026, 0.2861, 0.7527], ["Be", 0.2034, 0.5887, 0.8698], ["Be", 0.3254, 0.7429, 0.8129], ["Hf", 0.2765, 0.2918, 0.7152], ["O", 0.2032, 0.8447, 0.9627], ["Be", 0.2422, 0.9709, 0.8762], ["Hf", 0.3319, 0.4597, 0.8272], ["O", 0.9925, 0.7204, 0.9197], ["O", 0.8506, 0.4864, 0.7337], ["O", 0.8183, 0.3781, 0.9054], ["O", 0.3206, 0.8928, 0.9092], ["O", 0.3271, 0.729, 0.8495], ["O", 0.4953, 0.0316, 0.9609], ["Be", 0.9236, 0.4465, 0.8758], ["Be", 0.7456, 0.5037, 0.8414], ["O", 0.1604, 0.6406, 0.739], ["Be", 0.9298, 0.8089, 0.9391], ["Be", 0.5356, 0.0598, 0.7351], ["O", 0.6926, 0.883, 0.6815], ["O", 0.1494, 0.3325, 0.682], ["O", 0.3376, 0.6229, 0.7932], ["O", 0.8159, 0.5681, 0.8093]]}, "definitions": "The barrier for holes is the channel's valence edge less the insulator's, and that for electrons is the insulator's conduction edge less the channel's. By our own rule, the glass's valence edge passes over one filled level for every 20 anions, which in oxides usually puts it 0.2 to 0.7 eV under the highest, and with nitrogen can put it further. Its conduction edge passes over up to as many empty levels that are spread over fewer than ten atoms.", "run_times": ["r²SCAN and HSE06 on the channel's crystal (8 atoms): 8 s on 16 vCPUs (Intel Xeon).", "melt, quench and vibrations of the glass with PET-MAD, 6 runs (120 atoms): 1,316 to 4,186 s each on 4 vCPUs (AMD EPYC, Intel Xeon).", "r²SCAN relaxation of the glass in the DFT code, 6 runs (120 atoms): 196 to 1,055 s each on 16 vCPUs (AMD EPYC, Intel Xeon).", "levels of the glass in the DFT code, once with HSE06 and twice with dielectric-dependent PBE0, 6 runs (120 atoms): 458 to 954 s each on 16 vCPUs (AMD EPYC, Intel Xeon).", "melt and quench of the insulator on the channel with PET-MAD, 10 runs (288 atoms): 1,137 to 2,599 s each on 16 vCPUs (AMD EPYC).", "r²SCAN relaxation of the stack in the DFT code, 10 runs (384 atoms): 212 to 496 s each on 16 vCPUs (Intel Xeon)."]}